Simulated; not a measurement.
{"material": "TiN(001) on WB(112) (α-MoB structure)", "family": "metal films on borides", "design": {"metal": "TiN(001)", "substrate": "WB(112)"}, "interface": "TiN(001) on WB(112) (α-MoB structure)", "metal_structure": "rock salt", "model": "A clean film on a clean face, at 0 K. It is strained to a common cell with at least six of its atoms to a layer, and never to a smaller one or a multiple of that, even where the two lattices match, so it usually meets the face at many different sites. The work of adhesion is the work to part them, or twice the metal's surface energy if that is less. The contact angle follows from it by the Young–Dupré equation.", "method": "r²SCAN+rVV10 with PAW at 450 eV, in the DFT code. The learned potential PET-MAD searched for the face's reconstruction and the film's placing, and DFT relaxed the lowest that it found, with the ceramic's lower half held and the film's outer layers rigid. There is no dipole correction. Each material's crystal and surface energy, and an insulator's band edges, were calculated once beforehand, and aren't among this design's timed runs.", "check_against_measurements": {"summary": "The work of adhesion was compared with published wetting, mostly read at second hand (Samsonov 1973, Passerone 2006 and 2007, and others). Nearly all is of liquid drops, whose works were divided by 0.78, the median ratio of the liquids' measured tensions to the calculated surface energies. On 18 pairs, changes were 1.21 J/m² off, against 1.36 for predicting none. All 18 were calculated to wet fully, though 13 were measured at over 90°, perhaps on oxidised faces. Each value is then twice the metal's surface energy, whatever the substrate. With one disputed pair, Cu on TiB₂, the method is no better than predicting no change. The height is unchecked. Those pairs are all on TiB₂, ZrB₂ and HfB₂, so the other borides are unchecked, as are films of Sb, Bi and compounds.", "properties": {"work of adhesion": {"bar": "missed, with an error in a change of 1.21 J/m² where at most 0.45 was allowed, and 55% of signs right where 80% were needed", "least_change_taken_as_resolved": "1.3 J/m²"}}}, "warnings": ["The film is perfectly ordered, and none of its elements is let gather at a face. Its contact angle is only formal."], "work_of_adhesion_J_per_m2": 2.08, "work_to_part_J_per_m2": 2.08, "work_to_part_before_sides_relax_J_per_m2": 3.82, "work_to_part_by_PET_MAD_J_per_m2": 1.11, "given_back_as_sides_relax_J_per_m2": {"film": 1.39, "ceramic": 0.35}, "contact_angle_degrees": 80, "metal_surface_energy_J_per_m2": 1.78, "ceramic_surface_energy_mean_of_both_faces_J_per_m2": 2.81, "first_layer_above_highest_ceramic_atom_angstrom": 2.14, "first_layer_to_nearest_ceramic_atom": {"N–B": {"least_angstrom": 2.37, "mean_angstrom": 2.91, "film_atoms": 9, "film_atoms_near_the_least": 1, "near_means_within_angstrom": 0.35}, "N–W": {"least_angstrom": 2.45, "mean_angstrom": 3.05, "film_atoms": 9, "film_atoms_near_the_least": 2, "near_means_within_angstrom": 0.35}, "Ti–B": {"least_angstrom": 2.19, "mean_angstrom": 2.63, "film_atoms": 9, "film_atoms_near_the_least": 5, "near_means_within_angstrom": 0.35}, "Ti–W": {"least_angstrom": 2.72, "mean_angstrom": 2.85, "film_atoms": 9, "film_atoms_near_the_least": 9, "near_means_within_angstrom": 0.35}}, "in_the_top_angstrom_of_a_cell_of_the_bare_face": "4 B and 4 W", "area_angstrom2": 77.0, "film_principal_strains": [-0.0143, -0.0272], "angle_as_laid_between_film_shortest_in_plane_bond_and_face_shortest_repeat_degrees": 44.6, "k_mesh": [3, 3, 1], "crystals": ["WB is indexed in I41/amd, with a = 3.124 Å, c = 16.869 Å, as DFT relaxed it. It started from the Crystallography Open Database's entry 9008954, which PET-MAD relaxed first."], "structure_relaxed_by_PET_MAD": {"cell_angstrom": [[0.0, 8.719, 0.0], [-8.835, 0.0, 0.0], [0.0, 0.0, 26.917]], "elements": ["B", "B", "B", "B", "W", "W", "W", "W", "W", "W", "W", "W", "B", "B", "B", "B", "B", "B", "B", "B", "W", "W", "W", "W", "W", "W", "W", "W", "B", "B", "B", "B", "B", "B", "B", "B", "W", "W", "W", "W", "W", "W", "W", "W", "B", "B", "B", "B", "B", "B", "B", "B", "W", "W", "W", "W", "W", "W", "W", "W", "B", "B", "B", "B", "Ti", "Ti", "Ti", "Ti", "Ti", "Ti", "Ti", "Ti", "Ti", "N", "N", "N", "N", "N", "N", "N", "N", "N", "Ti", "Ti", "Ti", "Ti", "Ti", "Ti", "Ti", "Ti", "Ti", "N", "N", "N", "N", "N", "N", "N", "N", "N", "Ti", "Ti", "Ti", "Ti", "Ti", "Ti", "Ti", "Ti", "Ti", "N", "N", "N", "N", "N", "N", "N", "N", "N", "Ti", "Ti", "Ti", "Ti", "Ti", "Ti", "Ti", "Ti", "Ti", "N", "N", "N", "N", "N", "N", "N", "N", "N"], "positions_angstrom": [[-1.116, 6.413, 5.5], [-5.533, 6.413, 5.5], [-4.404, 2.053, 5.5], [-8.822, 2.053, 5.5], [-2.214, 2.634, 5.838], [-6.631, 2.634, 5.838], [-3.307, 6.994, 5.838], [-7.725, 6.994, 5.838], [-1.119, 0.02, 6.148], [-5.537, 0.02, 6.148], [-4.402, 4.379, 6.148], [-8.819, 4.379, 6.148], [-2.165, 5.002, 5.744], [-6.582, 5.002, 5.744], [-3.356, 0.642, 5.743], [-7.773, 0.642, 5.743], [-3.326, 5.796, 7.663], [-7.744, 5.796, 7.663], [-2.195, 1.437, 7.663], [-6.613, 1.437, 7.663], [-4.392, 2.096, 7.854], [-8.81, 2.096, 7.854], [-1.129, 6.456, 7.854], [-5.547, 6.456, 7.854], [-3.313, 8.185, 8.246], [-7.73, 8.185, 8.246], [-2.209, 3.826, 8.246], [-6.626, 3.826, 8.246], [-4.417, 4.491, 8.42], [0.0, 4.491, 8.42], [-1.104, 0.132, 8.42], [-5.522, 0.132, 8.42], [-1.118, 5.23, 9.798], [-5.538, 5.254, 9.847], [-4.415, 0.87, 9.779], [0.009, 0.883, 9.785], [-2.199, 1.557, 9.961], [-6.61, 1.562, 9.956], [-3.325, 5.921, 9.979], [-7.749, 5.908, 9.972], [-1.132, 7.646, 10.364], [-5.539, 7.626, 10.396], [-4.402, 3.304, 10.372], [-8.817, 3.274, 10.406], [-2.209, 3.953, 10.592], [-6.63, 3.983, 10.624], [-3.316, 8.292, 10.568], [-7.729, 8.326, 10.556], [-3.291, 4.732, 12.068], [-7.721, 4.681, 12.103], [-2.175, 0.382, 12.057], [-6.611, 0.347, 12.141], [-4.418, 0.993, 11.987], [-8.816, 1.02, 12.033], [-1.094, 5.374, 12.053], [-5.497, 5.429, 12.158], [-3.318, 7.207, 12.572], [-7.779, 7.122, 12.416], [-2.218, 2.699, 12.534], [-6.561, 2.695, 12.483], [-4.369, 3.4, 12.553], [-8.783, 3.366, 12.709], [-1.122, 7.739, 12.607], [-5.572, 7.741, 12.74], [-7.249, 9.307, 14.583], [-4.301, 9.238, 14.872], [-10.118, 9.323, 14.617], [-7.168, 6.392, 15.068], [-4.294, 6.338, 15.049], [-10.128, 6.432, 14.72], [-7.292, 12.226, 15.055], [-4.288, 12.206, 14.755], [-10.114, 12.307, 14.955], [-5.806, 10.773, 14.872], [-2.749, 10.79, 14.817], [-8.693, 10.717, 15.177], [-5.755, 7.883, 15.155], [-2.835, 7.82, 14.838], [-8.667, 7.855, 15.066], [-5.751, 4.954, 15.048], [-2.817, 4.946, 15.136], [-8.665, 4.978, 15.137], [-8.697, 10.735, 17.173], [-5.749, 10.754, 17.134], [-2.795, 10.76, 17.131], [-8.697, 7.873, 17.142], [-5.745, 7.887, 17.199], [-2.793, 7.866, 17.169], [-8.706, 4.959, 17.2], [-5.732, 4.939, 17.197], [-2.798, 4.946, 17.167], [-7.216, 9.311, 17.16], [-4.259, 9.324, 17.071], [-10.177, 9.304, 17.105], [-7.218, 6.415, 17.16], [-4.264, 6.41, 17.149], [-10.166, 6.417, 17.126], [-7.214, 12.204, 17.151], [-4.271, 12.197, 17.094], [-10.168, 12.208, 17.137], [-7.218, 9.31, 19.304], [-4.273, 9.31, 19.304], [-10.163, 9.31, 19.304], [-7.218, 6.404, 19.304], [-4.273, 6.404, 19.304], [-10.163, 6.404, 19.304], [-7.218, 12.216, 19.304], [-4.273, 12.216, 19.304], [-10.163, 12.216, 19.304], [-5.746, 10.763, 19.304], [-2.801, 10.763, 19.304], [-8.691, 10.763, 19.304], [-5.746, 7.857, 19.304], [-2.801, 7.857, 19.304], [-8.691, 7.857, 19.304], [-5.746, 4.95, 19.304], [-2.801, 4.95, 19.304], [-8.691, 4.95, 19.304], [-8.691, 10.763, 21.417], [-5.746, 10.763, 21.417], [-2.801, 10.763, 21.417], [-8.691, 7.857, 21.417], [-5.746, 7.857, 21.417], [-2.801, 7.857, 21.417], [-8.691, 4.95, 21.417], [-5.746, 4.95, 21.417], [-2.801, 4.95, 21.417], [-7.218, 9.31, 21.417], [-4.273, 9.31, 21.417], [-10.163, 9.31, 21.417], [-7.218, 6.404, 21.417], [-4.273, 6.404, 21.417], [-10.163, 6.404, 21.417], [-7.218, 12.216, 21.417], [-4.273, 12.216, 21.417], [-10.163, 12.216, 21.417]]}, "structure_relaxed_by_DFT": {"cell_angstrom": [[0.0, 8.719, 0.0], [-8.835, 0.0, 0.0], [0.0, 0.0, 26.917]], "elements": ["B", "B", "B", "B", "W", "W", "W", "W", "W", "W", "W", "W", "B", "B", "B", "B", "B", "B", "B", "B", "W", "W", "W", "W", "W", "W", "W", "W", "B", "B", "B", "B", "B", "B", "B", "B", "W", "W", "W", "W", "W", "W", "W", "W", "B", "B", "B", "B", "B", "B", "B", "B", "W", "W", "W", "W", "W", "W", "W", "W", "B", "B", "B", "B", "Ti", "Ti", "Ti", "Ti", "Ti", "Ti", "Ti", "Ti", "Ti", "N", "N", "N", "N", "N", "N", "N", "N", "N", "Ti", "Ti", "Ti", "Ti", "Ti", "Ti", "Ti", "Ti", "Ti", "N", "N", "N", "N", "N", "N", "N", "N", "N", "Ti", "Ti", "Ti", "Ti", "Ti", "Ti", "Ti", "Ti", "Ti", "N", "N", "N", "N", "N", "N", "N", "N", "N", "Ti", "Ti", "Ti", "Ti", "Ti", "Ti", "Ti", "Ti", "Ti", "N", "N", "N", "N", "N", "N", "N", "N", "N"], "positions_angstrom": [[-1.116, 6.413, 5.5], [-5.533, 6.413, 5.5], [-4.404, 2.053, 5.5], [-8.822, 2.053, 5.5], [-2.214, 2.634, 5.838], [-6.631, 2.634, 5.838], [-3.307, 6.994, 5.838], [-7.725, 6.994, 5.838], [-1.119, 0.02, 6.148], [-5.537, 0.02, 6.148], [-4.402, 4.379, 6.148], [-8.819, 4.379, 6.148], [-2.165, 5.002, 5.744], [-6.582, 5.002, 5.744], [-3.356, 0.642, 5.743], [-7.773, 0.642, 5.743], [-3.326, 5.796, 7.663], [-7.744, 5.796, 7.663], [-2.195, 1.437, 7.663], [-6.613, 1.437, 7.663], [-4.392, 2.096, 7.854], [-8.81, 2.096, 7.854], [-1.129, 6.456, 7.854], [-5.547, 6.456, 7.854], [-3.313, 8.185, 8.246], [-7.73, 8.185, 8.246], [-2.209, 3.826, 8.246], [-6.626, 3.826, 8.246], [-4.417, 4.491, 8.42], [0.0, 4.491, 8.42], [-1.104, 0.132, 8.42], [-5.522, 0.132, 8.42], [-1.113, 5.234, 9.796], [-5.53, 5.253, 9.82], [-4.415, 0.862, 9.792], [0.0, 0.874, 9.784], [-2.212, 1.555, 9.965], [-6.624, 1.544, 9.946], [-3.317, 5.908, 9.972], [-7.744, 5.911, 9.953], [-1.124, 7.635, 10.372], [-5.53, 7.606, 10.401], [-4.404, 3.286, 10.358], [-8.832, 3.271, 10.387], [-2.217, 3.931, 10.572], [-6.642, 3.981, 10.567], [-3.32, 8.284, 10.582], [-7.721, 8.3, 10.552], [-3.305, 4.693, 12.099], [-7.742, 4.699, 12.134], [-2.202, 0.346, 12.06], [-6.629, 0.326, 12.106], [-4.467, 0.988, 12.017], [-8.825, 1.009, 12.017], [-1.113, 5.361, 12.036], [-5.521, 5.403, 12.102], [-3.316, 7.153, 12.554], [-7.765, 7.09, 12.421], [-2.209, 2.674, 12.538], [-6.602, 2.716, 12.382], [-4.396, 3.34, 12.564], [-8.801, 3.359, 12.736], [-1.11, 7.721, 12.649], [-5.565, 7.71, 12.788], [-7.078, 9.283, 14.475], [-4.139, 9.209, 14.888], [-9.984, 9.252, 14.569], [-7.066, 6.363, 14.983], [-4.18, 6.28, 15.012], [-10.018, 6.414, 14.664], [-7.157, 12.166, 14.942], [-4.206, 12.13, 14.741], [-10.008, 12.26, 14.91], [-5.638, 10.684, 15.09], [-2.633, 10.728, 14.853], [-8.557, 10.67, 15.139], [-5.638, 7.844, 15.15], [-2.725, 7.782, 14.898], [-8.53, 7.858, 15.086], [-5.64, 4.905, 15.031], [-2.709, 4.898, 15.119], [-8.538, 4.947, 15.109], [-8.571, 10.69, 17.101], [-5.626, 10.712, 17.085], [-2.669, 10.72, 17.042], [-8.576, 7.828, 17.086], [-5.633, 7.841, 17.146], [-2.669, 7.814, 17.089], [-8.594, 4.924, 17.124], [-5.62, 4.891, 17.162], [-2.677, 4.901, 17.111], [-7.098, 9.267, 17.184], [-4.139, 9.27, 17.106], [-10.057, 9.264, 17.124], [-7.1, 6.365, 17.136], [-4.149, 6.366, 17.127], [-10.046, 6.369, 17.121], [-7.105, 12.169, 17.123], [-4.151, 12.159, 17.115], [-10.044, 12.166, 17.116], [-7.101, 9.267, 19.283], [-4.156, 9.267, 19.283], [-10.046, 9.267, 19.283], [-7.101, 6.361, 19.283], [-4.156, 6.361, 19.283], [-10.046, 6.361, 19.283], [-7.101, 12.174, 19.283], [-4.156, 12.174, 19.283], [-10.046, 12.174, 19.283], [-5.628, 10.72, 19.283], [-2.684, 10.72, 19.283], [-8.574, 10.72, 19.283], [-5.628, 7.814, 19.283], [-2.684, 7.814, 19.283], [-8.574, 7.814, 19.283], [-5.628, 4.908, 19.283], [-2.684, 4.908, 19.283], [-8.574, 4.908, 19.283], [-8.574, 10.72, 21.396], [-5.628, 10.72, 21.396], [-2.684, 10.72, 21.396], [-8.574, 7.814, 21.396], [-5.628, 7.814, 21.396], [-2.684, 7.814, 21.396], [-8.574, 4.908, 21.396], [-5.628, 4.908, 21.396], [-2.684, 4.908, 21.396], [-7.101, 9.267, 21.396], [-4.156, 9.267, 21.396], [-10.046, 9.267, 21.396], [-7.101, 6.361, 21.396], [-4.156, 6.361, 21.396], [-10.046, 6.361, 21.396], [-7.101, 12.174, 21.396], [-4.156, 12.174, 21.396], [-10.046, 12.174, 21.396]]}, "run_times": ["search of a film's placings with PET-MAD (136 atoms): 89 s on 16 vCPUs (AMD EPYC).", "r²SCAN+rVV10 relaxation of a slab, 5 runs (64 to 136 atoms): 29 to 961 s each on 16 vCPUs (AMD EPYC, Intel Xeon)."]}